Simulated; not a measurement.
{"formula": "BaSrZr2O6", "space_group": "Cmmm", "property": "Seebeck coefficient against doping and temperature", "of": {"carriers": "holes"}, "method": {"name": "Boltzmann equation at a constant relaxation time, on HSE06's bands with spin–orbit coupling, as our own script fitted them to its levels and r²SCAN's", "program": "The DFT code and BoltzTraP2 26.3.1", "known_error": "In our only tests with gaps over 1 eV in r²SCAN, on three oxides and TiCoSb, whose gaps reach 2.2 eV, it fell short of all 14 measured coefficients, typically by a third."}, "notes": ["BoltzTraP2 interpolated the bands from 313 k-points that symmetry leaves distinct, and misses further points near the edges by about 2 meV.", "Each mass is that of one parabolic band with as many holes and the same conductivity or Seebeck coefficient.", "The values without an axis are for grains of all orientations side by side.", "While one sign of carrier conducts, the coefficient depends on how the relaxation time changes with energy, and not on its length. The second set of values has scattering in proportion to the density of states, which in doped crystals missed measurements by more, nearly always falling short, and sometimes had the wrong sign.", "Doping only moves the Fermi level in the static crystal's bands, which is crude at 10²¹ per cm³. Phonon drag and polarons are left out, and whether the crystal can be so doped or so heated isn't calculated.", "The remaining notes are on the crystal's structure and ground state.", "The gap in r²SCAN is typically 20 to 30% too narrow, by our tests."], "caution": "Some of these results are doubtful; see the notes after them.", "values": {"net_doping_per_cm3": [1e+18, 1e+19, 1e+20, 1e+21], "seebeck_coefficient_microvolt_per_K": {"300 K": [650, 453, 269, 131], "600 K": [784, 586, 390, 208], "900 K": [843, 644, 447, 255]}, "seebeck_coefficient_with_scattering_by_density_of_states_microvolt_per_K": {"300 K": [533, 336, 155, 62], "600 K": [677, 479, 287, 133], "900 K": [759, 561, 365, 188]}, "seebeck_coefficient_by_axis_microvolt_per_K": {"a": {"300 K": [732, 534, 339, 155], "600 K": [820, 622, 423, 228], "900 K": [862, 664, 466, 269]}, "b": {"300 K": [632, 436, 254, 126], "600 K": [778, 580, 385, 209], "900 K": [845, 647, 449, 259]}, "c": {"300 K": [642, 445, 260, 125], "600 K": [772, 574, 378, 197], "900 K": [831, 633, 435, 244]}}, "conductivity_over_relaxation_time_1e18_per_ohm_m_s": {"300 K": [0.015, 0.15, 1.5, 12], "600 K": [0.012, 0.12, 1.2, 12], "900 K": [0.011, 0.11, 1.1, 11]}, "conductivity_over_relaxation_time_by_axis_1e18_per_ohm_m_s": {"a": {"300 K": [0.0057, 0.058, 0.62, 7.7], "600 K": [0.0074, 0.074, 0.75, 7.9], "900 K": [0.0077, 0.077, 0.77, 7.8]}, "b": {"300 K": [0.017, 0.17, 1.5, 12], "600 K": [0.012, 0.12, 1.2, 11], "900 K": [0.011, 0.11, 1.1, 11]}, "c": {"300 K": [0.024, 0.24, 2.2, 18], "600 K": [0.018, 0.18, 1.8, 16], "900 K": [0.015, 0.15, 1.5, 14]}}, "fermi_level_below_the_valence_band_top_eV": {"300 K": [-0.12, -0.06, 0.0, 0.09], "600 K": [-0.32, -0.2, -0.08, 0.06], "900 K": [-0.55, -0.37, -0.19, 0.0]}, "conductivity_mass_in_electron_masses": {"300 K": [1.8, 1.8, 1.9, 2.3], "600 K": [2.3, 2.3, 2.3, 2.4], "900 K": [2.5, 2.5, 2.5, 2.6]}, "seebeck_mass_in_electron_masses": {"300 K": [3.4, 3.4, 3.7, 5.1], "600 K": [4.7, 4.7, 4.8, 5.1], "900 K": [5.0, 5.0, 5.0, 5.1]}, "highest_power_factor_over_relaxation_time_1e10_W_per_m_K2_s": {"300 K": 22, "600 K": 51, "900 K": 71}, "doping_at_that_power_factor_per_cm3": {"300 K": 1e+21, "600 K": 1e+21, "900 K": 1e+21}, "seebeck_coefficient_at_that_power_factor_microvolt_per_K": {"300 K": 131, "600 K": 208, "900 K": 255}, "gap_of_these_bands_eV": 4.68}, "structure": {"cell": {"a": 8.279, "b": 8.332, "c": 4.196}, "sites": [["Ba", "2a", 0, 0, 0], ["Sr", "2b", 0.5, 0, 0], ["Zr", "4f", 0.25, 0.25, 0.5], ["O", "4e", 0.25, 0.25, 0], ["O", "4h", 0.2881, 0, 0.5], ["O", "4j", 0, 0.218, 0.5]], "relaxed_in": "r²SCAN", "starting_structure": "a calculated one from the Materials Project"}, "ground_state": {"method": "r²SCAN", "program": "dft", "energy_above_hull_meV_per_atom": 22, "magnetic_order": "none"}, "notes_on_the_results": {"notes": ["The bands are r²SCAN's, corrected by a fit to HSE06's own levels at 44 k-points. Near the edges the fit misses a point that is left out of it by about 3 meV, on average.", "The bands have a gap of 4.68 eV, against a gap of 3.72 eV in r²SCAN with spin–orbit coupling.", "Within 0.3 eV of their top, the valence bands have maxima at the zone-boundary point k = (0, 0, 0.5) (one valley), at the zone-boundary point k = (0, 0, 0.5) (one valley, 0.04 eV lower), at the zone-boundary point k = (0, 0, 0.5) (one valley, 0.07 eV lower), at the zone-boundary point k = (0, 1, 0.5) (one valley, 0.15 eV lower) and further off at other points. Here k is in the reciprocal axes of the conventional cell. Valleys with a barrier of under 15 meV between them count as one.", "The highest power factor is sought among the dopings of 10¹⁷ to 10²¹ per cm³ that give the coefficient the carriers' own sign, and leave the Fermi level within 0.5 eV of the gap. At 300, 600 and 900 K it is still rising at one of those limits."]}, "run_times": {"this_property": ["r²SCAN+SOC single point with band energies, 5 runs (10 atoms, 64 k-points): from 6 s (bands at 12 k-points) to 23 s (bands at 111 k-points) on 16 vCPUs, summing to 88 s.", "r²SCAN+SOC single point with band energies, 2 runs (10 atoms, 64 k-points): 21 s (bands at 4 k-points) and 22 s (bands at 5 k-points) on 4 vCPUs (Intel Xeon).", "Gaussian-process model of a hybrid's correction to the bands, 3 runs: 1 to 2 s each on 4 vCPUs (AMD EPYC), summing to 5 s.", "HSE06+SOC single point with band energies, 2 runs (10 atoms, 45 k-points, light settings): 60 s (bands at 18 k-points) and 78 s (bands at 14 k-points) on 16 vCPUs (Intel Xeon).", "BoltzTraP2, band interpolation and Boltzmann transport (10 atoms, 13 bands, 313 irreducible k-points): 7 s on 4 vCPUs (AMD EPYC).", "BoltzTraP2, band interpolation and search for valleys (10 atoms, 13 bands, 313 irreducible k-points): 4 s on 4 vCPUs (AMD EPYC).", "Together these used 64 vCPU-minutes."]}}